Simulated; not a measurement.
{"formula": "RbPuP2S7", "space_group": "P2_1/c", "property": "electric field gradients and quadrupole couplings", "method": {"name": "r²SCAN", "program": "dft", "known_error": "In our tests on 74 crystals, none a known magnet or with a U, 83 quadrupole couplings lay typically 10% from the measured ones, but small ones can be far off, and in four salts with nearly degenerate d orbitals Fe's Mössbauer splittings were mostly 1.6 to 3 times too large."}, "notes": ["The gradients are for atoms at rest. Vzz is the tensor's principal value of largest size. A coupling is the size of eQVzz/h, for the isotope's tabulated quadrupole moment Q (Stone, IAEA, INDC(NDS)-0833, 2021). A site's number counts its element's sites in the structure's order.", "Spin–orbit coupling is left out, which can move the gradients at and beside Pu. In our tests it moved some heavy elements' by next to nothing, and Bi's in Bi₂Se₃ by over half.", "The gradients are those of the magnetic state, whose order, uneven filling of the orbitals or slight distortion can give a site a gradient or an asymmetry that the structure's symmetry forbids. Where it makes a site's atoms differ, the largest is given. An NQR line leaves out the hyperfine field of that order, which would split it.", "The remaining notes are on the crystal's structure and ground state.", "A partly filled 5f shell has several states in r²SCAN, and a calculation can end in one that is up to 0.1 eV per atom above the lowest, with another gap and another ranking of the magnetic orders.", "r²SCAN puts the filled 5f levels of plutonium too high and the empty ones too low, so the real gap may be much wider than r²SCAN's.", "With spin–orbit coupling a gap in r²SCAN is usually too narrow, so it needn't be nearer the real one than the gap without.", "r²SCAN can choose the wrong magnetic order, or give one to a crystal that really has none."], "caution": "The crystal's structure or ground state is in some doubt; see the notes after the results.", "values": {"sites": {"Rb": {"Vzz_1e21_V_per_m2": 1.15, "asymmetry": 0.77, "Vzz_axis": "at 62° to its shortest bond (to S)", "isotope": "87Rb", "quadrupole_coupling_size_MHz": 3.72, "highest_NQR_line_MHz": 2.03}, "Pu": {"Vzz_1e21_V_per_m2": null}, "P1": {"Vzz_1e21_V_per_m2": 3.47, "asymmetry": 0.4}, "P2": {"Vzz_1e21_V_per_m2": 2.74, "asymmetry": 0.22}, "S1": {"Vzz_1e21_V_per_m2": 17.7, "asymmetry": 0.03, "isotope": "33S", "quadrupole_coupling_size_MHz": 29.7, "highest_NQR_line_MHz": 14.8}, "S2": {"Vzz_1e21_V_per_m2": 18.0, "asymmetry": 0.11, "isotope": "33S", "quadrupole_coupling_size_MHz": 30.2, "highest_NQR_line_MHz": 15.1}, "S3": {"Vzz_1e21_V_per_m2": 18.1, "asymmetry": 0.23, "isotope": "33S", "quadrupole_coupling_size_MHz": 30.4, "highest_NQR_line_MHz": 15.3}, "S4": {"Vzz_1e21_V_per_m2": -20.5, "asymmetry": 0.66, "isotope": "33S", "quadrupole_coupling_size_MHz": 34.4, "highest_NQR_line_MHz": 18.4}, "S5": {"Vzz_1e21_V_per_m2": 18.3, "asymmetry": 0.2, "isotope": "33S", "quadrupole_coupling_size_MHz": 30.7, "highest_NQR_line_MHz": 15.4}, "S6": {"Vzz_1e21_V_per_m2": 17.1, "asymmetry": 0.18, "isotope": "33S", "quadrupole_coupling_size_MHz": 28.7, "highest_NQR_line_MHz": 14.4}, "S7": {"Vzz_1e21_V_per_m2": 17.4, "asymmetry": 0.1, "isotope": "33S", "quadrupole_coupling_size_MHz": 29.1, "highest_NQR_line_MHz": 14.6}}}, "structure": {"cell": {"a": 9.978, "b": 12.496, "c": 9.082, "beta": 90.63}, "sites": [["Rb", "4e", 0.0999, 0.1961, 0.1334], ["Pu", "4e", 0.3627, 0.6406, 0.609], ["P", "4e", 0.2339, 0.6035, 0.9778], ["P", "4e", 0.3155, 0.036, 0.8035], ["S", "4e", 0.1411, 0.5587, 0.79], ["S", "4e", 0.1428, 0.7086, 0.1112], ["S", "4e", 0.1707, 0.525, 0.4314], ["S", "4e", 0.2533, 0.0503, 0.5792], ["S", "4e", 0.3523, 0.1915, 0.8526], ["S", "4e", 0.4147, 0.6673, 0.928], ["S", "4e", 0.4813, 0.5572, 0.3231]], "relaxed_in": "r²SCAN", "starting_structure": "a measured one from the Crystallography Open Database"}, "ground_state": {"method": "r²SCAN", "program": "dft", "energy_above_hull_meV_per_atom": 0, "magnetic_order": "ferromagnetic", "kind_of_order_is_decided_in_this_method": false}, "notes_on_the_results": {"notes": ["In 10²¹ V/m², Vzz comes out as −16.2 (asymmetry 0.29) at Pu. That isn't given as a value, since the f shell may be partly filled, and this calculation can't be relied on for which of its orbitals are filled.", "The remaining notes are on the crystal's structure and ground state.", "The ground state's moments on plutonium are the spins alone, without the orbital moments that spin–orbit coupling brings. The real moments on plutonium, and their order, may be quite different, or they may vanish.", "The magnetic order is undecided, since the lowest states are too close to rank with confidence.", "The ground state's band edges weren't searched for again with spin–orbit coupling, so its gap with that may be too wide."]}, "run_times": {"this_property": ["r²SCAN single point with electric field gradients (44 atoms, 32 k-points, spin-polarised): 2.1 min on 16 vCPUs (AMD EPYC)."]}}